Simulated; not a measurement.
{"material": "AlN with Ca on 25% of the cation sites and Zr on 25% of the cation sites, stress-free", "series": ["AlN with 12 X on cation sites and 12 Zr on cation sites, in a cell of 48 formula units, stress-free: the element X changes", "AlN with 12 Ca on cation sites and 12 X on cation sites, in a cell of 48 formula units, stress-free: the element X changes", "AlN with n Ca on cation sites and n Zr on cation sites, in a cell of 48 formula units, stress-free: the number n changes"], "method": "Plane-wave PAW DFT in our DFT code, with static nuclei, in a neutral periodic cell of 48 formula units, Al24Ca12Zr12N48. Structures were searched with the learned potential PET-MAD, which also proposed the steps, and relaxed on r²SCAN+rVV10's forces at the k-point (¼, ¼, ¼). Values in r²SCAN, PBEsol and LDA are each relaxed again in that functional, on its own lattice, and HSE06's are single points on the r²SCAN+rVV10 structures. Energies, gaps and charges are taken on four k-points that include Γ, after a search for lower electronic states, which also tries spin in the main method, and in the others if the gap is narrow. A gap is between the last filled and the first empty level there, a defect's included. The smooth cutoff is centred at 570 eV, or 510 eV in HSE06. The cell's size and c/a are free, and it keeps its hexagonal shape. The cations are in one fixed quasi-random arrangement. Coordinations are Hoppe's effective ones, with their weighted bond lengths. The dopants' and vacancies' sites aren't searched again in the reversed state, so it can differ in energy. Uniform reversal is a climbing elastic band on which the columns of atoms along c are held in step. The atoms are otherwise free. A barrier is its top over the starting state. That top wasn't tested for a second unstable direction, so a lower way may lie beside it. The polarisation is half the charge that a reversal moves along c, by Berry phases. Those phases, and the images' and the reversed state's energies, are at (¼, ¼, ¼). The steepest slope is the field along c at which the band's own path would run downhill throughout. Nothing is relaxed in a field, so it only estimates the intrinsic coercive field. Real films switch by nuclei and moving walls, at lower fields. The free path holds no atoms, and its barrier depends on the cell's size. It was searched with PET-MAD, on which its way between the saddles rests. The other methods have only the saddle that is highest in the main one.", "known_errors": ["The checks against measurements give mean differences, for r²SCAN+rVV10 unless another method is named. Our marks were set beforehand. A value's is in brackets, and changes between compositions or stresses have to be within 50% of their size, with 80% going the right way.", "The polarisation, against the remanent one of AlScN, AlBN, AlYN, AlGdN, GaScN and ZnMgO films: 7% off on 15 values (mark 10%); the changes are 37% off; 6 of 6 go the right way. This met our marks.", "The steepest slope of a uniform reversal's energy against its polarisation, in stress-free cells, against alloy films' coercive fields: 4.0 times as large on 9 values (mark 50%). This missed our marks. In clamped AlScN it's 6 times. Films switch by nuclei and moving walls.", "That slope's relative changes, against those of coercive fields: the changes are 39% off; 12 of 14 go the right way. This met our marks.", "Barriers have no measured values. Other dopants weren't checked, nor the effects of vacancies.", "VASP's r²SCAN+rVV10 differs by 1% on 6 barriers (of 228 meV per formula unit on average).", "In undoped crystals, on 24 barriers (of 409 meV per formula unit on average), the differences from the RPA are 3% for r²SCAN+rVV10, 4% for r²SCAN, 8% for PBEsol, 4% for LDA and 2% for HSE06.", "The free path is searched twice, the second time harder, and the lower sound one is kept. ", "Our DFT code warns that the Berry phases' mesh is coarse, but 2×2×4 k-points changed 7 polarisations by 0.2% at most.", "Another quasi-random arrangement of the dopants changed 12 uniform barriers by 4% on average, and 19 meV per formula unit at most."], "starting_state": {"r²SCAN+rVV10": {"a_A": 3.43, "c_A": 5.135, "c_over_a": 1.497, "mean_u": 0.4026, "least_and_most_buckling_of_a_column_A": [0.12, 0.76], "volume_per_cation_site_A3": 26.16, "by_element": {"Al": {"coordination": 3.9, "bond_A": 1.916, "bader_charge_e": 2.48}, "Ca": {"coordination": 4.1, "bond_A": 2.321, "bader_charge_e": 1.44}, "Zr": {"coordination": 3.8, "bond_A": 2.074, "bader_charge_e": 2.25}, "N": {"coordination": 3.2, "bond_A": 1.981, "bader_charge_e": -2.16}}}, "gap_eV": {"r²SCAN+rVV10": 1.77, "HSE06": 2.49}}, "uniform_reversal": {"by the layered hexagonal structure": {"motion": "Each buckled layer flattens, and buckles the other way.", "barrier_meV_per_formula_unit": {"r²SCAN+rVV10": 108.4, "r²SCAN": 118.7, "PBEsol": 73.5, "LDA": 64.8, "HSE06": 108.4}, "polarisation_uC_per_cm2": {"r²SCAN+rVV10": 91.6, "r²SCAN": 93.0, "PBEsol": 89.6, "LDA": 87.7}, "steepest_slope_as_a_field_there_and_back_MV_per_cm": {"r²SCAN+rVV10": [13.0, 12.9], "r²SCAN": [14.0, 13.5], "PBEsol": [9.4, 9.4], "LDA": [8.6, 9.0]}, "reversed_state's_energy_meV_per_formula_unit": {"r²SCAN+rVV10": -7.3, "r²SCAN": -6.1, "PBEsol": -8.5, "LDA": -10.2}, "r²SCAN+rVV10": {"anions'_mean_travel_against_the_cations_A": 0.968, "effective_charge_of_an_anion_over_that_travel_e": -3.09, "images": {"charge_switched_uC_per_cm2": [0.0, 5.5, 12.8, 22.6, 36.9, 58.4, 88.5, 120.0, 142.3, 157.5, 168.4, 176.8, 183.2], "energy_meV_per_formula_unit": [0.0, 4.6, 17.8, 38.5, 66.1, 94.3, 108.3, 93.2, 63.9, 35.7, 12.8, -2.2, -7.3], "largest_force_left_eV_per_A": 0.04}}, "top": {"r²SCAN+rVV10": {"a_A": 3.581, "c_A": 4.528, "c_over_a": 1.264, "mean_u": 0.4941, "least_and_most_buckling_of_a_column_A": [-0.01, 0.12], "volume_per_cation_site_A3": 25.14, "by_element": {"Al": {"coordination": 4.0, "bond_A": 1.976, "bader_charge_e": 2.49}, "Ca": {"coordination": 4.7, "bond_A": 2.31, "bader_charge_e": 1.41}, "Zr": {"coordination": 4.4, "bond_A": 2.118, "bader_charge_e": 2.28}, "N": {"coordination": 3.8, "bond_A": 2.053, "bader_charge_e": -2.17}}}, "gap_eV": {"r²SCAN+rVV10": 1.14, "HSE06": 1.8}}}}, "lowest_free_path_found": {"search": "PET-MAD relaxed 10 paths, towards 1 reversed state. The one that was kept, by its r²SCAN+rVV10 top, began as the route by the layered hexagonal structure, taken as a moving front. It has 14 high summits in PET-MAD, of which r²SCAN+rVV10 refined 1.", "barrier_meV_per_formula_unit": {"r²SCAN+rVV10": 33.1, "r²SCAN": 35.3, "PBEsol": 26.0, "LDA": 23.1, "HSE06": 32.3}, "r²SCAN+rVV10": {"barrier_eV_per_cell": 1.59, "barrier_over_the_lowest_uniform_one": 0.31, "columns_at_the_top": {"under a fifth of the way": 3, "on their way": 6, "over four fifths of the way": 15}}, "top": {"r²SCAN+rVV10": {"a_A": 3.48, "c_A": 4.952, "c_over_a": 1.423, "mean_u": 0.541, "least_and_most_buckling_of_a_column_A": [-0.62, 0.59], "volume_per_cation_site_A3": 25.96, "by_element": {"Al": {"coordination": 3.8, "bond_A": 1.919, "bader_charge_e": 2.48}, "Ca": {"coordination": 4.4, "bond_A": 2.344, "bader_charge_e": 1.44}, "Zr": {"coordination": 4.1, "bond_A": 2.097, "bader_charge_e": 2.27}, "N": {"coordination": 3.3, "bond_A": 1.989, "bader_charge_e": -2.17}}}, "gap_eV": {"r²SCAN+rVV10": 1.52, "HSE06": 2.27}}}, "changes": {"from": "AlN, stress-free", "the barrier to uniform reversal by the layered hexagonal structure, in meV per formula unit": {"r²SCAN+rVV10": -117.8, "r²SCAN": -116.1, "PBEsol": -121.0, "LDA": -129.3, "HSE06": -115.2, "methods_agree_on_the_sign": "yes"}, "the barrier on the lowest free path found, in meV per formula unit": {"r²SCAN+rVV10": -61.9, "r²SCAN": -56.1, "PBEsol": -66.5, "LDA": -72.9, "HSE06": -59.7, "methods_agree_on_the_sign": "yes"}, "the polarisation that reverses by the layered hexagonal structure, in μC/cm²": {"r²SCAN+rVV10": -43.4, "r²SCAN": -41.7, "PBEsol": -44.2, "LDA": -48.3, "methods_agree_on_the_sign": "yes"}}, "r²SCAN+rVV10_structure_at_the_top_by_the_layered_hexagonal_structure": {"cell_A": [[10.743, 0.0, 0.0], [0.0, 12.405, 0.0], [0.0, 0.0, 9.056]], "fractional_positions": {"Al": "0.9957 0.0078 0.9929; 0.1541 0.2433 0.9729; 0.9890 0.0032 0.4603; 0.1568 0.2491 0.4729; 0.9919 0.1729 0.7145; 0.1413 0.4048 0.7157; 0.9912 0.6608 0.2403; 0.9861 0.4951 0.4803; 0.9891 0.6556 0.7123; 0.3464 0.1844 0.2384; 0.5049 0.4177 0.2344; 0.5056 0.2603 0.4928; 0.5204 0.9249 0.2296; 0.5188 0.9230 0.7300; 0.8337 0.2473 0.9521; 0.6807 0.9921 0.4777; 0.8328 0.2451 0.4978; 0.6711 0.1661 0.7174; 0.8292 0.4123 0.7133; 0.6715 0.4922 0.9578; 0.8391 0.9102 0.2332; 0.6711 0.4978 0.4974; 0.8349 0.7454 0.4809; 0.6868 0.6605 0.7297", "Ca": "0.9916 0.1687 0.2281; 0.1550 0.4055 0.2226; 0.1774 0.9405 0.2310; 0.1675 0.9350 0.7263; 0.3454 0.0131 0.9783; 0.3528 0.0141 0.4762; 0.3288 0.1785 0.7175; 0.5040 0.4269 0.7273; 0.3213 0.4800 0.9780; 0.3248 0.6623 0.7302; 0.6812 0.0045 0.9802; 0.8395 0.7499 0.9741", "Zr": "0.9852 0.4916 0.9636; 0.1514 0.7585 0.9761; 0.1482 0.7524 0.4812; 0.5088 0.2575 0.9659; 0.5086 0.7466 0.9692; 0.3325 0.6622 0.2278; 0.3207 0.4790 0.4837; 0.5141 0.7507 0.4903; 0.6580 0.1620 0.2438; 0.8174 0.4120 0.2379; 0.6769 0.6595 0.2277; 0.8447 0.9207 0.7218", "N": "0.9784 0.9926 0.2397; 0.1822 0.2300 0.2352; 0.9866 0.1698 0.4845; 0.1366 0.4130 0.4772; 0.9832 0.0226 0.7032; 0.1360 0.2558 0.7057; 0.9924 0.1668 0.9559; 0.1325 0.3945 0.9573; 0.9719 0.5106 0.2263; 0.1517 0.7302 0.2295; 0.9830 0.6529 0.4734; 0.1426 0.9134 0.4721; 0.9851 0.4959 0.7148; 0.1348 0.7409 0.7214; 0.0081 0.6529 0.9731; 0.1439 0.9239 0.9783; 0.3967 0.0315 0.2295; 0.5040 0.2644 0.2331; 0.3396 0.2113 0.4676; 0.5150 0.4190 0.4684; 0.3711 0.9913 0.7267; 0.5277 0.2489 0.7220; 0.3257 0.2052 0.9820; 0.5227 0.4215 0.9865; 0.3499 0.4988 0.2306; 0.5102 0.7514 0.2268; 0.3324 0.6669 0.4712; 0.5342 0.9084 0.4705; 0.2983 0.4815 0.7050; 0.5361 0.7502 0.7244; 0.3286 0.6815 0.9882; 0.5163 0.9018 0.9836; 0.6827 0.9865 0.2451; 0.8106 0.2527 0.2269; 0.6714 0.1652 0.4820; 0.8272 0.4116 0.4823; 0.6724 0.0063 0.7069; 0.8281 0.2542 0.7176; 0.6805 0.1809 0.9715; 0.8175 0.4047 0.9659; 0.6557 0.4954 0.2351; 0.8431 0.7501 0.2426; 0.6797 0.6564 0.4724; 0.8350 0.9053 0.4783; 0.6920 0.5092 0.7171; 0.8376 0.7355 0.7074; 0.6684 0.6430 0.9775; 0.8592 0.9226 0.9681"}}, "run_times": ["one route's r²SCAN+rVV10 relaxations and elastic bands in our DFT code, with starts and steps from PET-MAD (96 atoms): 867 s on 8 vCPUs (AMD EPYC).", "a search for paths with PET-MAD, and its r²SCAN+rVV10 saddles in our DFT code, 2 runs (96 atoms): 1,974 to 3,635 s each on 16 vCPUs (AMD EPYC).", "r²SCAN+rVV10 single points in our DFT code, with a search for lower electronic states and Bader charges (96 atoms): 301 s on 16 vCPUs (AMD EPYC).", "the phases, bands and saddle relaxed again in r²SCAN, in our DFT code, with steps from PET-MAD (96 atoms): 480 s on 8 vCPUs (AMD EPYC).", "r²SCAN single points in our DFT code, with a search for lower electronic states (96 atoms): 358 s on 16 vCPUs (AMD EPYC).", "the phases, bands and saddle relaxed again in PBEsol, in our DFT code, with steps from PET-MAD (96 atoms): 540 s on 8 vCPUs (AMD EPYC).", "PBEsol single points in our DFT code, with a search for lower electronic states (96 atoms): 60 s on 16 vCPUs (AMD EPYC).", "the phases, bands and saddle relaxed again in LDA, in our DFT code, with steps from PET-MAD (96 atoms): 420 s on 8 vCPUs (AMD EPYC).", "LDA single points in our DFT code, with a search for lower electronic states (96 atoms): 102 s on 16 vCPUs (Intel Xeon).", "HSE06 single points in our DFT code, with a search for lower electronic states (96 atoms): 68 s on one H200.", "r²SCAN+rVV10 single points in our DFT code, with a search for lower electronic states and Berry phases (96 atoms): 269 s on 16 vCPUs (AMD EPYC).", "r²SCAN single points in our DFT code, with a search for lower electronic states and Berry phases (96 atoms): 198 s on 16 vCPUs (AMD EPYC).", "PBEsol single points in our DFT code, with a search for lower electronic states and Berry phases (96 atoms): 310 s on 16 vCPUs (Intel Xeon).", "LDA single points in our DFT code, with a search for lower electronic states and Berry phases (96 atoms): 58 s on 16 vCPUs (AMD EPYC)."]}